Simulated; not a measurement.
{"formula": "CaY2O4", "space_group": "Cmcm", "property": "point defect", "of": {"defect": "Li on Ca's site"}, "method": {"name": "r²SCAN supercell at one k-point, searched from several starting structures in PBEsol, corrected for its size, and set against HSE06's band edges", "program": "VASP 6.6.1, with our DFT code for the band edges and the permittivity, and pydefect 0.10.1 for the correction", "known_error": "Twenty-four acceptors' levels were 0.26 eV from measured ones on average, and mostly too deep, and localised holes were up to 0.8 eV too deep; formation energies were 0.5 eV off for Schottky and Frenkel pairs, nearly all in halides, and a like calculation of neutral oxygen vacancies was 0.8 eV off."}, "notes": ["Charges from +3 to −1 were calculated, in a supercell of 70 atoms whose images lie 9.9 Å apart. There, at one mean-value k-point, away from Γ, VASP relaxed 15 defect structures with PBEsol, and then, with r²SCAN, the best at each charge that the defect held. A relaxation stops, often at its first step in the second functional, once it is predicted to gain under 4 meV more in the first or 8 meV in the second, and that gain is counted. One that runs out of steps may have up to 50 meV left. The size correction (after Kumagai and Oba) uses a static permittivity of 17 to 45 by axis.", "The remaining notes are on the crystal's structure and ground state.", "The gap in r²SCAN is typically 20 to 30% too narrow, by our tests."], "caution": "Some of these results are doubtful; see the notes after them.", "values": {"host_band_gap_eV": 4.72, "stable_charges": [1, 0, -1], "transition_levels": [{"charges": "+1/0", "above_valence_band_eV": null, "below_conduction_band_eV": null}, {"charges": "0/-1", "above_valence_band_eV": 0.86, "below_conduction_band_eV": 3.86, "kind": "hole localised at the defect"}], "formation_energy_with_fermi_level_at_valence_band_top_eV": {"+1": 1.34, "0": 1.91, "-1": 2.77}, "formation_energy_with_fermi_level_in_mid_gap_eV": 0.41, "growth_for_these_energies": {"favours_the_defect": "most", "chemical_potentials_from_elements_at_0_K_eV": {"Li": -2.47, "Ca": -5.34}, "in_equilibrium_with": ["the phases into which the crystal would decompose, in its place", "O₂ gas at 1000 K and 1 bar", "solid CaO from the Materials Project", "solid Y₂O₃ from the Materials Project", "solid LiYO₂ (structure by analogy)"]}, "unpaired_electrons": {"+1": 0, "0": 1, "-1": 0}, "capture_of_a_carrier": {"charge_before": 0, "captures": "electron", "zero_phonon_line_eV": 3.86, "relaxation_energy_eV": 1.27, "mean_phonon_energy_meV": 47, "huang_rhys_factor": 27.3, "classical_barrier_to_nonradiative_capture_eV": 1.31, "emission_peak_if_radiative_eV": 2.58, "emission_width_at_300_K_eV": 0.68}}, "structure": {"cell": {"a": 3.299, "b": 10.991, "c": 10.884}, "sites": [["Ca", "4c", 0, 0.1122, 0.25], ["Y", "8f", 0, 0.3677, 0.0745], ["O", "4a", 0, 0, 0], ["O", "4c", 0, 0.4673, 0.25], ["O", "8f", 0, 0.2673, 0.6133]], "relaxed_in": "r²SCAN", "starting_structure": "a calculated one from the Materials Project"}, "ground_state": {"method": "r²SCAN", "program": "our DFT code", "energy_above_hull_meV_per_atom": 74, "magnetic_order": "none"}, "notes_on_the_results": {"notes": ["Aligned by the mean electrostatic potential, HSE06's valence-band top lies 0.74 eV below r²SCAN's, and its conduction-band bottom 0.28 eV above r²SCAN's, whose gap is 3.70 eV with the supercell's settings. Unless it is said below, a deep level stays put while those edges move, so its depth changes by that edge's shift.", "The level (+1/0) isn't settled, since if the localised hole comes out too deep, it comes out too near the valence band. The crossing (+1/−1) doesn't depend on that, and lies 0.72 eV above the valence-band top. At the level (0/−1) the hole is localised on a single O (one with 1 Ca, 1 Li and 2 Y neighbours). Its energy is taken from the orbital that it empties, in the distorted cell with that orbital filled, since r²SCAN would spread it out, and moves with the valence-band top from r²SCAN to HSE06.", "At a charge of −1, it has 5 O at 1.97 to 2.78 Å, where Ca had 6 O at 2.29 to 2.59 Å (of which 2 O are now 3.37 Å away), and lies 0.8 Å off the site. At a charge of +1, it has 6 O at 2.01 to 2.62 Å, where Ca had 6 O at 2.29 to 2.59 Å, and 2 O atoms have moved 0.9 Å off their sites, and two O have formed a bond of 1.52 Å. At a charge of 0 the defect has the localised hole. 75% of its orbital is on one O, with 8% on another O nearby. The first O's bond to Li, of 1.98 Å, lengthens by 0.22 Å, its 2 bonds to Y, of 2.18 Å, lengthen by 0.15 Å, and its bond to Ca, of 2.27 Å, lengthens by 0.14 Å.", "These energies put the crystal 74 meV per atom above its competing phases of other formulas, so it is taken as level with them, which narrows the chemical potentials' range or fixes them.", "At a charge of 0 the defect can capture an electron from the conduction-band bottom, which frees 3.86 eV. The atoms then move, by 2.6 amu^½ Å in mass-weighted distance, and give 1.27 eV to phonons, so the emission peaks at 2.58 eV. Of that relaxation, 0.42 eV is the correction for the cell's size, mostly for the ions' polarisation beyond it. The motion and its forces are only those within the cell. By the forces that set off that motion, the phonons' mean energy is 47 meV, and so the Huang–Rhys factor is 27. That makes the band 0.57 eV wide at half its height in the cold, and 0.68 eV at 300 K. The two states' parabolas cross 1.3 eV up, which is the classical barrier to capture without light. Any error in HSE06's gap passes into these energies. Stiff modes rule the phonons' mean energy, so the Huang–Rhys factor is a lower bound. In our tests in GaN, this method's emission peaks were 0.15 to 0.9 eV too low.", "By this method a hole also traps itself in the perfect crystal, by 0.55 eV, so no more than the rest of its depth binds it to the defect.", "These numbers aren't settled, and are only for information. Counted from the valence-band top, the runs put the level (+1/0) at 0.57 eV.", "O₂ is taken as no richer than at 1000 K and 1 bar, and all else is at 0 K. With the Fermi level less than 1.95 eV below the conduction-band bottom its energy is below zero, so it would form until it had pushed the Fermi level back. No growth is in equilibrium with so unstable a crystal. Its own atoms' chemical potentials are on average 0.07 eV higher than those that are used, and one element's may be many times that, which would shift the formation energies, but not the levels.", "The charge 0 is stable by only 0.15 eV, which is within this method's error, so it may not be stable at all. This Li has no valence electron left to give once the defect's charge is −1, so at +1 the further holes are on the host's atoms. Only the nearest neighbours are listed, so longer bonds may be left out. HSE06 often makes so wide a gap too narrow, by a few tenths of an eV or, in the widest, by over 2 eV, so levels may lie further from one edge or both than is given, and one just inside the true gap may be missed. The edges' error also passes into the formation energies of charged states, and of those with a shallow or localised carrier.", "The remaining notes are on the crystal's structure and ground state.", "Another structure of this formula, one from the Materials Project in space group Fd-3m, lies 17 meV per atom below the crystal."]}, "run_times": {"this_property": ["Our DFT code, r²SCAN single point (14 atoms, 81 k-points): 7 s on 4 vCPUs (AMD EPYC).", "Our DFT code, HSE06 single point (14 atoms, 24 k-points): 10 s on 16 vCPUs (AMD EPYC).", "Our DFT code, r²SCAN single point with band energies (14 atoms, 96 k-points, bands at 4 k-points): 7 s on 4 vCPUs (AMD EPYC).", "Our DFT code, r²SCAN DFPT Γ-point phonons, permittivity and Born charges with their ground state (14 atoms, 81 k-points, further k-points of its own for the field's response): 35 s on 16 vCPUs (AMD EPYC).", "pydefect, finite-size charge corrections, 28 runs: 2 to 4 s each on 4 vCPUs (AMD EPYC), summing to 70 s.", "Its runs, timed or not, include those on the perfect crystal, and any on an element, but not those behind its hull of competing phases."]}}